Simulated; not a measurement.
{"title": "H• breaking the Si–N back bond of (*NH)(*O)₂SiF, from the Si side, on α-cristobalite SiO₂(101) with 4.9 single silanols per nm²", "sort": "a radical's attack on a back bond", "process": "chemical etching, by neutral molecules or atoms in a vacuum, with no ions, light or solvent", "equation": "(*NH)(*O)₂SiF + H(g) → (*O)₂SiHF + *NH•", "notation": "A star marks an atom that is bound to the rest of the solid, a dot a dangling bond, and (g) one molecule or atom in the gas.", "surface": "α-cristobalite SiO₂(101) with 4.9 single silanols per nm². NH took the place of one of the O atoms that bind the reacting atom to the solid. On the reacting Si atom, F took the place of OH.", "molecules": ["H, hydrogen atom"], "series": [{"series": "A radical breaks one of a surface atom's bonds (the etchant: H; the surface: α-cristobalite SiO₂(101) with 4.9 single silanols per nm²; the site: 1; the atom's end groups: F; the atom's bonds to the solid: 3; the atom that the radical attacks: the reacting one; the atom's replaced neighbours: 1 NH; the kind of bond: one to the solid)", "what_changes": "the bond", "here": "to *NH (a back bond)"}, {"series": "A radical breaks one of a surface atom's bonds (the etchant: H; the surface: α-cristobalite SiO₂(101) with 4.9 single silanols per nm²; the site: 1; the bond: to *NH (a back bond); the atom's end groups: F; the atom's bonds to the solid: 3; the atom's replaced neighbours: 1 NH)", "what_changes": "the atom that the radical attacks", "here": "the reacting one"}, {"series": "A radical breaks one of a surface atom's bonds (the etchant: H; the surface: α-cristobalite SiO₂(101) with 4.9 single silanols per nm²; the site: 1; the atom's end groups: F; the atom's bonds to the solid: 3; the atom that the radical attacks: the reacting one; the kind of bond: one to the solid)", "what_changes": "the atom's replaced neighbours, and where an atom has unlike bonds the one that breaks", "here": "1 NH, bond to *NH (a back bond)"}], "method": {"slab": "The slab was cut from the bulk crystal, with two sheets of tetrahedra. Its lowest layers are held at the bulk's places, and their cut bonds are capped with H. Its top was annealed with the learned potential PET-MAD-S 1.6, and r²SCAN+rVV10 then chose among several forms. For this record DFT relaxed all but the 40 held atoms of the slab's 112 (Si₃₂NH₁₆O₆₂F), in a periodic cell of 12.86 by 12.86 Å at 99° (1.63 nm²) that is 22.5 Å high.", "dft": "Plane-wave PAW DFT, with a cutoff of 570 eV (around which the plane waves fade out), the Γ point alone, Gaussian smearing of 0.01 eV and a dipole correction. Each gas is one molecule in a box, at the same cutoff. Structures were converged on r²SCAN+rVV10's own forces, to 0.03 eV/Å unless a doubt says otherwise, by our optimiser, in which a learned potential only chooses the next point. Each energy is then a single point with a search for lower electronic states, magnetic ones included. The values in HSE06-D3(BJ), rev-vdW-DF2, RPBE and ωB97M-V are such single points on r²SCAN+rVV10's structures, and not those methods' own minima or saddles. RPBE has no dispersion term, so can put a state that dispersion binds, as it does a large adsorbed molecule, far too high. The values on a finer k-mesh are single points on the same structures.", "search": "Paths were searched with the potential PET-MAD (PET-MAD-S 1.6, learned from r²SCAN without spin), with D3(BJ) added. From 1 choice of reacting atoms it relaxed 240 poses with the bonds half made, tried to climb from 1 of them to saddles, and drove the bonds from 78 other starts, and found 1 path. One of the lowest paths was then tried in DFT. Each saddle has a negative curvature in DFT, and was followed down on both sides. A lower path, or another reaction altogether, may exist. Any barrier between the gas and the path's start wasn't searched for in DFT. Beside those counts, a second search from 20 new starts, with another learned potential, offered DFT one further path. The path that is given came from it. Paths that begin after some other reaction were refused. The lowest product was also sought by a second search, from new starts. Products with no other broken bond were also sought from every side of the bond. In a further try DFT led the etchant to the bond along 5 open lines, which PET-MAD had helped to choose. On a line, one of the etchant's atoms was held near points 0.2 Å apart while the rest relaxed roughly, and was then let go. Saddles were sought freely from the humps of any line that ended as asked. Of 5 starts, none gave the step's new bonds with no other change, and none took the etchant to another atom or bond.", "clusters": "A value “on a cluster” is the slab's in ωB97M-V, plus the named method's less ωB97M-V's on H7FNO2Si2, which is cut from each structure around the reacting atoms, with H on its 5 cut bonds. A gas is its own cluster. Those runs are the DFT code's, all-electron and scalar-relativistic, with the functionals in x2c-TZVPPall with added diffuse functions, and with no counterpoise correction. CCSD(T) is on restricted Hartree–Fock orbitals, with a frozen core and frozen natural orbitals, in x2c-TZVPPall, and MP2 adds the step to x2c-QZVPPall with diffuse functions, without extrapolating. Whatever the cluster leaves out, such as most of a molecule's binding by dispersion, stays the hybrid's. As a test of the cut, the change from r²SCAN+rVV10 to ωB97M-V in the barrier differs by 0.04 eV between cluster and slab, or 2% of that value.", "zero_point_terms": "They are harmonic, from the vibrations of 8 atoms at and around the reacting bonds, with all the others held.", "warnings": "The optimiser's points go through the program's interface for dynamics, which can warn of a trajectory's energy whenever the search jumps to an unrelated structure. A real change of electronic state at a given structure shows against its single point, and is then listed as a doubt."}, "known_errors": ["For five abstractions of H from silanes and germane by H or Br atoms in the gas, whose measured activation energies are 0.03 to 0.22 eV, r²SCAN+rVV10 and HSE06-D3(BJ) gave no barrier, and CCSD(T) on r²SCAN+rVV10's paths was 67% too low, so all missed our mark. The highest step of one atom's removal didn't predict the measured activation energies of eight whole etches of Si and SiO₂, and missed our mark. Three of those, all by halogens or their atoms, had a stage for which no path to a stable product was found, and the other five were off by 0.8 eV on average (about 80%).", "In a random 44 steps with a whole barrier, a harder search from another seed moved that by a mean 0.04 eV (3%), and lowered no highest saddle by over 0.05 eV, but in two it found only a barrier 0.3 or 0.5 eV (5 or 48%) higher. Of eight with a partial or stray path, it lowered one by 1.05 eV (75% of those barriers' mean). Of 11 with no barrier, it gave a saddle in one. ", "Energies are electronic ones, extrapolated to no smearing, with no zero-point, thermal or entropy terms and no spin–orbit coupling. They hold for this slab and coverage, and the slab's size wasn't varied for this case.", "A radical's barrier depends on the side from which it comes, and even a harder search can miss the best side. "], "doubts": ["Semilocal DFT spreads an unpaired electron too widely, which usually lowers a radical's barriers, and can remove them.", "Some of these results are doubtful; see the notes after them."], "reacting_bonds": {"mechanism_searched": "The radical binds to the reacting Si atom, and the bond parts. An attack on the bond's other atom is another step.", "site_and_mechanism": "directly", "bonds_to_form": ["Si81–H113"], "bonds_to_break": ["Si81–N85"]}, "outcome": "One saddle was found on the path. The path's end is barely a minimum, and would hardly last.", "values": [{"quantity": "barrier", "definition": "The energy of the saddle less that of the path's start.", "eV": {"r²SCAN+rVV10": 1.61, "CCSD(T) on a cluster": 1.71, "HSE06-D3(BJ)": 1.74, "rev-vdW-DF2": 1.57, "RPBE": 1.72, "ωB97M-V": 1.66, "r²SCAN+rVV10 on a finer k-mesh": 1.61}, "agreement": "The slab's 4 methods with dispersion span 0.17 eV, or 11% of r²SCAN+rVV10's value.", "zero_point_term_to_add_eV": {"r²SCAN+rVV10": 0.13}}, {"quantity": "saddle's energy from the gas", "definition": "The energy of the saddle less that of the reactants apart. It's negative where the saddle lies below the gas's level.", "eV": {"r²SCAN+rVV10": 1.54, "CCSD(T) on a cluster": 1.7, "HSE06-D3(BJ)": 1.7, "rev-vdW-DF2": 1.5, "RPBE": 1.77, "ωB97M-V": 1.68, "r²SCAN+rVV10 on a finer k-mesh": 1.54}, "agreement": "The slab's 4 methods with dispersion agree on the sign, and span 0.20 eV, or 13% of r²SCAN+rVV10's value. RPBE, without dispersion, has the same sign as r²SCAN+rVV10.", "zero_point_term_to_add_eV": {"r²SCAN+rVV10": 0.16}}, {"quantity": "reverse barrier", "definition": "The energy of the saddle less that of the path's end.", "eV": {"r²SCAN+rVV10": 0.03, "CCSD(T) on a cluster": -0.01, "HSE06-D3(BJ)": 0.02, "rev-vdW-DF2": 0.05, "RPBE": 0.03, "ωB97M-V": 0.0, "r²SCAN+rVV10 on a finer k-mesh": 0.03}, "agreement": "The slab's 4 methods with dispersion span 0.05 eV.", "zero_point_term_to_add_eV": {"r²SCAN+rVV10": -0.01}}, {"quantity": "largest rise", "definition": "Each method's own largest rise from one state to a later one, between the reactants and the products, among the states that it calculated. In r²SCAN+rVV10 it's from the path's start to the saddle.", "eV": {"r²SCAN+rVV10": 1.61, "CCSD(T) on a cluster": 1.72, "HSE06-D3(BJ)": 1.74, "rev-vdW-DF2": 1.57, "RPBE": 1.77, "ωB97M-V": 1.68, "r²SCAN+rVV10 on a finer k-mesh": 1.61}, "agreement": "The slab's 4 methods with dispersion span 0.17 eV, or 11% of r²SCAN+rVV10's value.", "zero_point_term_to_add_eV": {"r²SCAN+rVV10": 0.13}}, {"quantity": "adsorption energy", "definition": "The energy of the path's start less that of the reactants apart. It's negative where the gas binds, before it reacts. Only places near the reacting sites were searched.", "eV": {"r²SCAN+rVV10": -0.08, "CCSD(T) on a cluster": -0.01, "HSE06-D3(BJ)": -0.04, "rev-vdW-DF2": -0.07, "RPBE": 0.06, "ωB97M-V": 0.02, "r²SCAN+rVV10 on a finer k-mesh": -0.08}, "agreement": "The slab's 4 methods with dispersion lie on both sides of zero, and span 0.10 eV. RPBE, without dispersion, has the opposite sign to r²SCAN+rVV10.", "zero_point_term_to_add_eV": {"r²SCAN+rVV10": 0.02}}, {"quantity": "reaction energy", "definition": "The energy of the path's end less that of the reactants apart. It's negative where the step releases energy. The product is the minimum in which this path ends, and may not be the lowest.", "eV": {"r²SCAN+rVV10": 1.51, "CCSD(T) on a cluster": 1.71, "HSE06-D3(BJ)": 1.68, "rev-vdW-DF2": 1.45, "RPBE": 1.74, "ωB97M-V": 1.68, "r²SCAN+rVV10 on a finer k-mesh": 1.51}, "agreement": "The slab's 4 methods with dispersion agree on the sign, and span 0.23 eV, or 15% of r²SCAN+rVV10's value. RPBE, without dispersion, has the same sign as r²SCAN+rVV10.", "zero_point_term_to_add_eV": {"r²SCAN+rVV10": 0.17}}], "notes": ["The first search's path had its top at +4.10 eV from the reactants apart in r²SCAN+rVV10, and a saddle at which none of the step's bonds was clearly changing. So the search was repeated from another seed. This record gives the second path. The first's end, which may have reacted further, lies at +3.36 eV.", "No rate is given, since the barrier or the vibrations that were calculated don't support one."], "states": {"about": "All of these are r²SCAN+rVV10's, unless a key names another method. An atom's number is its place in the cell, and a bonded neighbour is any atom within about 1.3 times the sum of the covalent radii, which at a saddle can be a mere contact. Energies count from the surface before the step, with any arriving gas far away. An imaginary wavenumber is from DFT's curvature along a direction that the optimiser's model gave, so its size is a lower limit. Stiff vibrations are the harmonic ones above 1300 cm⁻¹, of the atoms around the reacting bonds alone. Atoms' moments are Hirshfeld's. A slab's gap and edges are those of the whole thin slab at its k-points, surface states and underside included, so they aren't the material's own. The dipole is the whole cell's, and is positive where its positive end is on top.", "in_order": [{"state": "the surface before the step", "is": "a minimum", "lengths_Å": {"Si81–N85": 1.69}, "stiff_vibrations_per_cm": [3551], "bonded_neighbours_Å": {"Si81": "F112 1.59, O78 1.62, O57 1.62, N85 1.69", "N85": "H111 1.01, Si81 1.69, Si61 1.70"}, "bader_charges_e": {"Si81": 3.34, "N85": -2.0}, "gap_eV": {"r²SCAN+rVV10": 5.98, "HSE06-D3(BJ)": 6.91}, "band_edges_from_the_vacuum_eV": {"r²SCAN+rVV10": {"highest_filled": -7.41, "lowest_empty": -1.43}, "HSE06-D3(BJ)": {"highest_filled": -8.2, "lowest_empty": -1.29}}, "dipole_e_Å": 0.06, "angles_deg": {"Si81–N85–Si61": 134}}, {"state": "the arriving gas", "is": "an atom of H", "bonded_neighbours_Å": {"H113": "none"}, "bader_charges_e": {"H113": 0.0}, "moments_muB": {"molecule": 1.0, "H113": 1.0}}, {"state": "the path's start", "is": "a minimum", "energy_eV": -0.08, "lengths_Å": {"Si81–H113": 3.63, "Si81–N85": 1.69}, "stiff_vibrations_per_cm": [3539], "bonded_neighbours_Å": {"Si81": "F112 1.59, O78 1.62, O57 1.62, N85 1.69", "N85": "H111 1.01, Si81 1.69, Si61 1.70", "H113": "none"}, "bader_charges_e": {"Si81": 3.34, "N85": -2.0, "H113": 0.01}, "moments_muB": {"cell": 1.0, "H113": 0.9}, "gap_eV": {"r²SCAN+rVV10": 4.55, "HSE06-D3(BJ)": 6.55}, "dipole_e_Å": 0.06}, {"state": "the saddle", "is": "a saddle", "energy_eV": 1.54, "lengths_Å": {"Si81–H113": 1.45, "Si81–N85": 3.06}, "angles_deg": {"N85–Si81–H113": 37}, "imaginary_wavenumber_per_cm": 46, "stiff_vibrations_per_cm": [2360, 3458], "bonded_neighbours_Å": {"Si81": "H113 1.45, F112 1.59, O57 1.61, O78 1.61", "N85": "H111 1.02, Si61 1.73", "H113": "Si81 1.45"}, "bader_charges_e": {"Si81": 3.23, "N85": -1.21, "H113": -0.66}, "moments_muB": {"cell": 1.0, "N85": 0.77}, "gap_eV": {"r²SCAN+rVV10": 2.57, "HSE06-D3(BJ)": 3.83}, "dipole_e_Å": -0.01}, {"state": "the path's end", "is": "a minimum", "energy_eV": 1.51, "lengths_Å": {"Si81–H113": 1.47, "Si81–N85": 3.01}, "stiff_vibrations_per_cm": [2250, 3456], "bonded_neighbours_Å": {"Si81": "H113 1.47, F112 1.59, O78 1.61, O57 1.61", "N85": "H111 1.02, Si61 1.72", "H113": "Si81 1.47"}, "bader_charges_e": {"Si81": 3.23, "N85": -1.25, "H113": -0.64}, "moments_muB": {"cell": 1.0, "N85": 0.74}, "gap_eV": {"r²SCAN+rVV10": 2.77, "HSE06-D3(BJ)": 3.98}, "dipole_e_Å": -0.04}]}, "structures": {"about": "Positions in Å of the reacting groups and the atoms that hold them, with the vacuum along +z. The minima and saddles are r²SCAN+rVV10's. The slab is periodic in its plane, so two bonded atoms may be printed a cell apart.", "the path's start": "O57 5.24 11.14 11.64; Si61 7.42 14.09 11.86; O78 3.68 13.09 12.40; Si81 5.04 12.29 12.76; N85 6.38 13.31 12.95; H111 6.71 13.33 13.91; F112 4.80 11.60 14.17; H113 7.76 11.28 14.95", "the saddle": "O57 5.18 10.98 11.72; Si61 7.64 14.17 11.77; O78 3.56 12.88 12.47; Si81 4.55 11.73 13.00; N85 7.01 13.53 13.24; H111 7.35 12.57 13.39; F112 3.72 10.68 13.87; H113 5.50 12.28 13.95", "the path's end": "O57 5.22 10.96 11.76; Si61 7.68 14.05 11.76; O78 3.61 12.91 12.45; Si81 4.63 11.79 13.01; N85 7.35 13.06 13.12; H111 7.47 12.06 12.94; F112 3.82 10.78 13.95; H113 5.62 12.43 13.87"}, "notes_on_the_results": {"doubts": ["At the saddle none of the step's own bonds is clearly forming or breaking: each is either well beyond a bond's length or little changed by the unstable mode, in which H111 moves most. So it's either a very loose saddle or that of another motion on the way, such as a group's turning. Values that rest on it are this path's, and a better path may lie lower."]}, "run_times": ["relaxations with the learned potential PET-MAD and D3(BJ) (112 atoms): 49 s on 8 vCPUs (AMD EPYC).", "r²SCAN+rVV10 relaxation, with the learned potential PET-MAD choosing the steps, 6 runs (112 to 113 atoms): 40 to 513 s each on 16 vCPUs (AMD EPYC, Intel Xeon).", "r²SCAN+rVV10 single point, with a search for lower electronic states, 13 runs (112 to 113 atoms): 52 to 340 s each on 16 vCPUs (AMD EPYC, AMD EPYC 9755, Intel Xeon).", "search for the step's paths with the learned potential PET-MAD and D3(BJ), 2 runs (113 atoms): 2,315 to 5,569 s each on 16 vCPUs (AMD EPYC, Intel Xeon).", "starts for a second search with the learned potential PET-MAD and D3(BJ), 2 runs (113 atoms): 193 to 319 s each on 8 vCPUs (AMD EPYC, Intel Xeon).", "searches for saddles and their ends with a learned potential, and not DFT, 2 runs (113 atoms): 36 to 38 s each on one shared H100.", "single points on a second search's paths with the learned potential PET-MAD and D3(BJ), 2 runs (113 atoms): 42 to 43 s each on 4 vCPUs (Intel Xeon).", "r²SCAN+rVV10 relaxation of a molecule in the DFT code, with the learned potential PET-MAD choosing the steps (1 atoms): 28 s on 8 vCPUs (AMD EPYC).", "r²SCAN+rVV10 single point of a molecule in the DFT code, with a search for lower electronic states, 2 runs (1 atoms): 33 to 42 s each on 8 vCPUs (AMD EPYC).", "r²SCAN+rVV10 search for saddles and their ends in the DFT code, with the learned potential PET-MAD choosing the steps, 2 runs (113 atoms): 708 to 1,011 s each on 16 vCPUs (AMD EPYC).", "search for the lowest product with the learned potential PET-MAD and D3(BJ) (113 atoms): 440 s on 16 vCPUs (AMD EPYC).", "first guesses at the step's saddles with the learned potential PET-MAD and D3(BJ) (113 atoms): 475 s on 16 vCPUs (AMD EPYC).", "relaxations with a learned potential, and not DFT (113 atoms): 86 s on one shared H100.", "rev-vdW-DF2 single point of a molecule in the DFT code, with a search for lower electronic states (1 atoms): 14 s on 8 vCPUs (AMD EPYC).", "RPBE single point of a molecule in the DFT code, with a search for lower electronic states (1 atoms): 9 s on 8 vCPUs (AMD EPYC).", "HSE06-D3(BJ) single point of a molecule in the DFT code, with a search for lower electronic states (1 atoms): 10 s on 8 vCPUs (AMD EPYC).", "ωB97M-V single point of a molecule in the DFT code, with a search for lower electronic states (1 atoms): 30 s on 8 vCPUs (AMD EPYC).", "rev-vdW-DF2 single point, with a search for lower electronic states (112 atoms): 106 s on 16 vCPUs (Intel Xeon).", "RPBE single point, with a search for lower electronic states (112 atoms): 28 s on 16 vCPUs (Intel Xeon).", "HSE06-D3(BJ) single point, with a search for lower electronic states (112 atoms): 150 s on 16 vCPUs (AMD EPYC).", "ωB97M-V single point, with a search for lower electronic states (112 atoms): 1,248 s on 16 vCPUs (Intel Xeon).", "rev-vdW-DF2 single points on 3 structures in the DFT code, with a search for lower electronic states, 2 runs (113 atoms): 137 to 474 s each on 16 vCPUs (AMD EPYC, Intel Xeon).", "RPBE single points on 3 structures in the DFT code, with a search for lower electronic states, 2 runs (113 atoms): 143 to 273 s each on 16 vCPUs (AMD EPYC, Intel Xeon).", "HSE06-D3(BJ) single points on 3 structures in the DFT code, with a search for lower electronic states, 2 runs (113 atoms): 495 to 1,603 s each on 16 vCPUs (AMD EPYC, Intel Xeon).", "ωB97M-V single points on 3 structures in the DFT code, with a search for lower electronic states, 2 runs (113 atoms): 1,604 to 3,470 s each on 16 vCPUs (AMD EPYC, Intel Xeon).", "r²SCAN+rVV10 single points on 3 structures in the DFT code, with a search for lower electronic states, 2 runs (113 atoms): 777 to 893 s each on 16 vCPUs (Intel Xeon).", "r²SCAN+rVV10 force constants by finite differences in the DFT code, 7 runs (112 to 113 atoms): 342 to 2,112 s each on 16 vCPUs (AMD EPYC, Intel Xeon).", "r²SCAN+rVV10 force constants by finite differences in the DFT code (1 atoms): 32 s on 8 vCPUs (AMD EPYC).", "search for open lines to the bond with the learned potential PET-MAD and D3(BJ) (113 atoms): 437 s on 16 vCPUs (Intel Xeon).", "r²SCAN+rVV10 search for a direct attack in the DFT code, with the learned potential PET-MAD choosing the steps, 5 runs (113 atoms): 496 to 1,589 s each on 16 vCPUs (AMD EPYC, Intel Xeon).", "search for an intact product with the learned potential PET-MAD and D3(BJ) (113 atoms): 547 s on 16 vCPUs (AMD EPYC).", "single points of a molecule or a capped cluster in HSE06-D3(BJ), ωB97M-V, r²SCAN+rVV10, in a triple-zeta basis, in the DFT code, 5 runs (1 to 13 atoms): 4 to 29 s each on 8 vCPUs (AMD EPYC, Intel Xeon).", "CCSD(T) of a molecule or a capped cluster in a triple-zeta basis, with MP2 in a quadruple-zeta one, in the DFT code, 4 runs (12 to 13 atoms): 37 to 271 s each on 16 vCPUs (AMD EPYC, Intel Xeon).", "CCSD(T) of a molecule or a capped cluster in a triple-zeta basis, with MP2 in a quadruple-zeta one, in the DFT code (1 atoms): 3 s on 8 vCPUs (AMD EPYC)."]}